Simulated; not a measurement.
{"formula": "Ta2Sn", "space_group": "I4/mmm", "property": "Bader charges", "method": {"name": "r²SCAN, with Bader's analysis of the density", "program": "our DFT code", "known_error": "In our tests on over 100 crystals, our DFT code's and VASP's mean charges of an element differed by 0.01 e in the median, and by about 0.3 e at most, in perchlorates, where our DFT code's match a calculation with all the electrons."}, "notes": ["A Bader charge is not an oxidation state: in a salt it's usually smaller, and in an alloy it also counts how the atoms share the space.", "Our own script averages the atoms' charges, and gives any maximum of the density on a bond between two like atoms of a non-metal or metalloid to those atoms.", "Electrons between the atoms, as in an electride, count as an atom's unless the density has a maximum there.", "The values leave out spin–orbit coupling.", "The remaining notes are on the crystal's structure and ground state.", "r²SCAN puts grey tin, the reference for Sn, about 0.1 eV per atom too far below white tin, the metal (against the real difference in Mehl et al., arXiv:2010.07168). So a metal's formation energy can be about 0.1 eV too high for each Sn atom, as our fit to measured intermetallics also finds, with a wide scatter. That changes its energy above the hull only where elemental Sn is a competing phase."], "values": {"mean_charges_e": {"Ta": 0.25, "Sn": -0.5}, "mean_basin_volumes_Å3": {"Ta": 18.0, "Sn": 20.9}}, "structure": {"cell": {"a": 3.544, "c": 9.063}, "sites": [["Ta", "4e", 0, 0, 0.3267], ["Sn", "2a", 0, 0, 0]], "relaxed_in": "r²SCAN", "starting_structure": "a calculated one from the Alexandria database"}, "ground_state": {"method": "r²SCAN", "program": "our DFT code", "energy_above_hull_meV_per_atom": 41, "magnetic_order": "none"}, "run_times": {"this_property": ["Our DFT code, r²SCAN single point with Bader charges (3 atoms, 4,000 k-points): 14 s on 4 vCPUs (AMD EPYC)."]}}